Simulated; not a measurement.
{"formula": "Mg14CrVO16", "space_group": "Pmmm", "property": "magnetic ground state among collinear orders", "method": {"name": "r²SCAN+U (U = 1 eV on Cr and 1 eV on V)", "program": "dft", "known_error": "On oxides and halides with a U in our tests, it told rightly whether a magnet has a net moment or is an antiferromagnet in 158 of 184, missed measured ordered moments by 0.3 μB on average, and gave an order to 10 of 11 that really have none. Its competing phases and elements may have used any of our builds. Put on one zero, their energies agreed within 0.13 meV per atom in nine of ten, but about one magnetic run in fifty ended in another state."}, "notes": ["The moments are spins alone, and a site's is that within a sphere whose radius is about 0.4 of its atom's shortest bond.", "In our tests on oxides, the gap in r²SCAN with a U missed measured ones by 0.5 eV on average, and was about as often too wide as too narrow."], "caution": "Some of these results are doubtful; see the notes after them.", "values": {"magnetic_order": "antiferromagnetic", "kind_of_order_is_decided_in_this_method": true, "net_moment_μB_per_formula_unit": 0.0, "site_moments_μB": {"Cr": [3.14, -3.14], "V": [2.14, -2.14]}, "list_of_orders": [{"order": "the ground state's order (spins opposed in all of the Cr–Cr pairs at 4.23 Å, all of the V–V pairs at 4.23 Å, all of the Cr–V pairs at 4.28 Å and all of the Cr–Cr pairs at 8.38 Å)", "energy_meV_per_magnetic_atom": -21}, {"order": "spins opposed in all of the Cr–Cr pairs at 4.23 Å, all of the V–V pairs at 4.23 Å, all of the Cr–V pairs at 4.28 Å and none of the Cr–Cr pairs at 8.38 Å", "energy_meV_per_magnetic_atom": -21}, {"order": "spins opposed in all of the Cr–Cr pairs at 4.23 Å, all of the V–V pairs at 4.23 Å, half of the Cr–V pairs at 4.28 Å and none of the Cr–Cr pairs at 8.38 Å", "energy_meV_per_magnetic_atom": -17.6}, {"order": "Cr opposed to V (spins opposed in none of the Cr–Cr pairs at 4.23 Å, none of the V–V pairs at 4.23 Å, all of the Cr–V pairs at 4.28 Å and none of the Cr–Cr pairs at 8.38 Å)", "energy_meV_per_magnetic_atom": -8.7}, {"order": "parallel spins", "energy_meV_per_magnetic_atom": 0}]}, "structure": {"cell": {"a": 4.22, "b": 8.384, "c": 8.556}, "sites": [["Mg", "1a", 0, 0, 0], ["Mg", "1c", 0, 0, 0.5], ["Mg", "2o", 0.5, 0.2502, 0], ["Mg", "2p", 0.5, 0.2493, 0.5], ["Mg", "2s", 0.5, 0, 0.2501], ["Mg", "2t", 0.5, 0.5, 0.252], ["Mg", "4u", 0, 0.2507, 0.2517], ["Cr", "1e", 0, 0.5, 0], ["V", "1g", 0, 0.5, 0.5], ["O", "1b", 0.5, 0, 0], ["O", "1d", 0.5, 0, 0.5], ["O", "1f", 0.5, 0.5, 0], ["O", "1h", 0.5, 0.5, 0.5], ["O", "2m", 0, 0.2508, 0], ["O", "2n", 0, 0.2432, 0.5], ["O", "2q", 0, 0, 0.248], ["O", "2r", 0, 0.5, 0.2574], ["O", "4v", 0.5, 0.2503, 0.2496]], "relaxed_in": "r²SCAN+U (U = 1 eV on Cr and 1 eV on V)", "starting_structure": "a calculated one from the Materials Project"}, "ground_state": {"method": "r²SCAN+U", "program": "dft", "energy_above_hull_meV_per_atom": 46}, "notes_on_the_results": {"notes": ["By their coarse meshes of k-points, the list's energies can be several meV off.", "The lowest calculated mixture of competing phases rests on the fitted energy of Cr, with which that metal's compounds are usually off by 0.1 eV for each of its atoms, and seldom by over 0.3. Alloys and other metal-rich compounds of Cr are left out in r²SCAN+U, and one of them might lower the mixture.", "Spins are opposed in all of the Cr–Cr pairs at 4.22 Å and in all of the V–V pairs at 4.22 Å. The spins form alternating (112) layers, 2.8 Å apart. The pairs that O bridges at over 140° are Cr–O–Cr at 4.22 Å (180°), all opposed; V–O–V at 4.22 Å (180°), all opposed; and Cr–O–V at 4.28 Å (180°), all opposed.", "This is the lowest state found from 13 collinear starts. The list's distances and energies, per Cr or V atom, are from rougher runs with fewer k-points, on the structure relaxed from parallel spins. With the two compared states relaxed and with the full k-points, this state lies 22 meV per Cr or V atom below parallel spins. The list leaves out further states, from −17.6 up.", "The electrons with a U may settle in several states, and this is the lowest that a search found in this cell."]}}